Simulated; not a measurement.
{"formula": "Mn2Mo3O8", "space_group": "P6_3mc", "property": "relaxed structure and ground state", "method": {"name": "PBE+U (U = 3.9 eV on Mn and 4.38 eV on Mo)", "program": "dft", "in_general": "The crystal is relaxed with density functional theory in a plane-wave PAW code, using PBE+U, with spin. That is PBE, a GGA functional, with Dudarev's U of 2.4 eV on V, 2.8 eV on Cr, 3.9 eV on Mn, 3.5 eV on Fe, 3.32 eV on Co, 6.2 eV on Ni, 4.38 eV on Mo and 6.2 eV on W. DFT starts from a learned potential's guess (PET-MAD or PET-OMat) where that lies near the starting structure, and from the starting structure too where the guess goes far. A few collinear magnetic orders are tried wherever a moment survives, and the relaxation keeps the starting symmetry unless such an order, or an order of the orbitals, lowers it. All this is at 0 K, for perfectly ordered crystals, without zero-point energy, spin–orbit coupling or long-range dispersion forces. Each U acts on the metal's d orbitals, made orthogonal to its neighbours' orbitals. The values are those that Wang et al. use (2021, Sci. Rep. 11, 15496), but we refitted V's, Cr's and Fe's to measured enthalpies, since theirs act on other orbitals and are too strong on these. With a U the d electrons can settle in several states. So where a magnetic ion's electrons have a choice of orbitals, or a magnet has little or no gap, the DFT code searches for the lowest state within the cell. Where its orbitals have less symmetry than the crystal, the atoms are free to follow.", "caveats": ["The reference energies of O₂, F₂, Cl₂ and each metal with a U, and most values of U, were fitted to measured formation enthalpies, which may have included this crystal's."]}, "caution": "Some of these results are doubtful; see the notes after them.", "values": {"volume_Å3_per_atom": 12.93, "density_g_per_cm3": 5.19, "formation_energy_eV_per_atom": -2.007, "band_gap_eV": 1.42, "least_direct_gap_eV": 1.46, "magnetic_order": "antiferromagnetic", "net_spin_moment_μB_per_formula_unit": 0.0, "largest_atomic_spin_moment_μB": 4.25}, "structure": {"cell": {"a": 6.287, "c": 9.822}, "sites": [["Mn", "2b", "1/3", "2/3", 0], ["Mn", "2b", "1/3", "2/3", 0.3862], ["Mo", "6c", 0.1642, 0.8358, 0.6741], ["O", "2a", 0, 0, 0.0667], ["O", "2b", "1/3", "2/3", 0.7888], ["O", "6c", 0.1649, 0.8351, 0.2643], ["O", "6c", 0.4785, 0.5215, 0.5535]], "relaxed_in": "PBE+U (U = 3.9 eV on Mn and 4.38 eV on Mo)", "starting_structure": "a measured one from the Crystallography Open Database", "before_relaxation": {"space_group": "P6_3mc", "cell": {"a": 5.8, "c": 10.242}, "sites": [["Mn", "2b", "1/3", "2/3", 0], ["Mn", "2b", "1/3", "2/3", 0.4382], ["Mo", "6c", 0.1459, 0.8541, 0.702], ["O", "2a", 0, 0, 0.0642], ["O", "2b", "1/3", "2/3", 0.8036], ["O", "6c", 0.1646, 0.8354, 0.3166], ["O", "6c", 0.4874, 0.5126, 0.5918]]}}, "measured": ["Measured at an unlisted temperature: a = 5.800 Å and c = 10.242 Å (Abe et al., Journal of Solid State Chemistry, 2009; COD 1563739). The relaxed volume is 12.7% larger. In the measured cell, the relaxed fractional coordinates put the farthest atom 0.36 Å from its measured place."], "notes_on_the_results": {"notes": ["Relaxed Mn₂Mo₃O₈: space group P6_3mc, 26 atoms in the primitive cell, 12.93 Å³ per atom, 5.19 g/cm³", "Neighbours: Mn1 has 4 O (1 at 2.07 and 3 at 2.12 Å) [MnO₄ tetrahedron, angles 104 to 114°]. Mn2 has 6 O (3 at 2.19 and 3 at 2.28 Å) [MnO₆ octahedron, angles 74 to 96°]. Mo has 6 O at 2.00 to 2.16 Å [MoO₆ octahedron, angles 81 to 102°]. O1 has 3 Mo at 2.08 Å. O2 has 1 Mn at 2.07 Å and 3 Mo at 2.16 Å. O3 has 2 Mo at 2.00 Å and 1 Mn at 2.19 Å. O4 has 2 Mo at 2.09 Å and 2 Mn at 2.12 and 2.28 Å. The shortest Mo–Mo distance is 3.10 Å, Mn–Mo 3.37 Å and Mn–Mn 3.79 Å.", "DFT ends in this structure both from the starting structure and from a learned potential's guess.", "Formation energy: −2.007 eV per atom, from Mn's fitted energy, Mo's fitted energy and O₂'s fitted energy.", "Magnetism: undecided, since the lowest states are too close to rank with confidence. One has a net moment of 4.0 μB per formula unit, and the results here are for another, which is antiferromagnetic, with no net moment. Spins are parallel out to 3.10 Å, and opposed in 2/3 of the Mo–Mo pairs at 3.19 Å and in 2/3 of the Mn2–Mo pairs at 3.37 Å. The moments within atomic spheres, whose radii are about 0.4 of each atom's shortest bond and so grow with it, are Mn1 ±4.10; Mn2 ±4.25; Mo ±1.12; O1 ±0.10; O3 ±0.04 and ±0.02 μB.", "This is the lowest state found from 22 collinear starts. On the structure relaxed from parallel spins, rougher runs with fewer k-points give the states these energies in meV per Mn or Mo atom, by the share of pairs that are opposed: this order (2/3 of Mo–Mo at 3.23 Å, 2/3 of Mn2–Mo at 3.38 Å and 2/3 of Mn1–Mo at 3.70 Å), −19.5; Mn opposed to Mo (none of Mo–Mo at 3.23 Å, all of Mn2–Mo at 3.38 Å and all of Mn1–Mo at 3.70 Å), −18.8; none of Mo–Mo at 3.23 Å, none of Mn2–Mo at 3.38 Å and all of Mn1–Mo at 3.70 Å, −17.9; parallel, 0. With each relaxed and with the full k-points, this state lies 24 meV per Mn or Mo atom below parallel spins. The list leaves out further states, from −16.7 up.", "This order strains the crystal by up to 0.4% and shifts atoms by up to 0.03 Å, which is averaged out in the structure above.", "Occupations of the d shells' natural orbitals, out of 1 for each spin, with U = 3.9 eV on Mn and 4.38 eV on Mo: Mn1, majority 1.00 × 2, 0.99 × 3 and minority 0.07, 0.06 × 2, 0.03 × 2; Mn2, majority 1.00 × 3, 0.99 × 2 and minority 0.08 × 2, 0.02 × 3; Mo, majority 0.98 × 2, 0.38, 0.35, 0.30 and minority 0.33, 0.31, 0.21, 0.14 × 2.", "These electrons may settle in several states, and this is the lowest that a search found in this cell.", "Band gap (PBE+U): 1.42 eV, indirect. The least direct gap is 1.46 eV. That is in the zone of the magnetic cell, which is twice as large as the crystal's primitive cell and folds its bands."]}, "run_times": {"this_calculation": ["PBE+U single point, 52 runs (spin-polarised): from 9 s (26 atoms, 32 k-points, light settings) to 65 s (52 atoms, 16 k-points, light settings) on 4 vCPUs, summing to 25 min.", "PBE+U single point, 14 runs (spin-polarised): from 13 s (52 atoms, 16 k-points, light settings) to 2.9 min (52 atoms, 60 k-points) on 16 vCPUs, summing to 14 min.", "PBE+U search for the lowest filling of the orbitals, 3 runs (spin-polarised, light settings): from 45 s (52 atoms, 4 k-points) to 3.1 min (26 atoms, 18 k-points) on 4 vCPUs, summing to 6.3 min.", "PBE+U relaxation, 13 runs (spin-polarised): from 12 s (26 atoms, 48 k-points, 4 steps) to 63 s (52 atoms, 16 k-points, 10 steps) on 16 vCPUs, summing to 7.8 min.", "PBE+U relaxation (26 atoms, 32 k-points, spin-polarised, 6 steps): 56 s on 4 vCPUs (Intel Xeon).", "PBE+U single point, 2 runs (52 atoms, 54 k-points, spin-polarised, light settings): 4.5 to 4.6 min each on 16 vCPUs (Intel Xeon).", "PBE+U single point with band energies, 2 runs (52 atoms, 60 k-points, spin-polarised): 87 s (bands at 22 k-points) and 2.0 min (bands at 55 k-points) on 16 vCPUs (AMD EPYC).", "Together these used 11 vCPU-hours."]}}